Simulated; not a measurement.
{"formula": "KNa2AuO2", "space_group": "Pnnm", "property": "large polarons", "method": {"name": "r²SCAN, by Fröhlich's model and Feynman's solution of it, from the band masses, the Born charges and the vibrations at Γ", "program": "dft", "known_error": "In our tests on six simple semiconductors and halides, the electrons' coupling lay within 20% of the value that follows from measurements in five (listed by Devreese, arXiv:cond-mat/0004497) and was half of it in CuCl (whose measured phonon we took from memory), and holes, edges of d or f bands and compounds of Pb, Bi or Po weren't tested."}, "notes": ["Spin–orbit coupling is left out. Where an edge is made of the levels of Au, other than s levels, it can change that carrier's mass severalfold, and the other values change with the mass.", "Masses are in electron masses, at the polar phonons' energy from each band edge, and α is the Fröhlich coupling. The model leaves out short-range forces, which can trap a carrier whatever its α.", "Here k is in the reciprocal vectors of the cell that is given.", "The remaining notes are on the crystal's structure and ground state.", "In our tests on compounds of Rh, Ir, Pd, Pt or Au with oxygen or a halogen, the gap in r²SCAN was typically 30 to 50% narrower than HSE06's, which may itself be too wide.", "With spin–orbit coupling a gap in r²SCAN is usually too narrow, so it needn't be nearer the real one than the gap without."], "values": {"electron_frohlich_coupling": 5.28, "electron_polaron_binding_meV": 161, "electron_polaron_mass_m_e": null, "hole_frohlich_coupling": null, "hole_polaron_binding_meV": null, "hole_polaron_mass_m_e": null, "mean_longitudinal_polar_phonon_meV": 28}, "structure": {"cell": {"a": 5.476, "b": 10.006, "c": 3.914}, "sites": [["K", "2a", 0, 0, 0], ["Na", "4g", 0.4104, 0.2304, 0], ["Au", "2c", 0, 0.5, 0], ["O", "4g", 0.249, 0.6477, 0]], "relaxed_in": "r²SCAN", "starting_structure": "a measured one from the Crystallography Open Database"}, "ground_state": {"method": "r²SCAN", "program": "dft", "energy_above_hull_meV_per_atom": 0, "magnetic_order": "none"}, "notes_on_the_results": {"notes": ["ε∞ is 3.38 and ε₀ is 8.65, and 1/ε∞ − 1/ε₀, as a mean over directions, is 0.176. The longitudinal polar modes that screen most lie between 8 and 77 meV. One mean stands for them only roughly.", "Electrons, at a point near k = (0.17, 0, 0): the conductivity mass is 1.5, and α uses ⟨√m⟩² = 1.6. Summed over the polar modes, α is 5.28, and with a mean phonon of 28 meV the length √(ħ/2mω) is 9.3 Å. The polaron is bound by 161 meV, and its mass is 7.7. With the band's anisotropy, the coupling is taken to add to the polaron's mass as α = 5.52 would in a round band. The polaron's mass counts as no value, since at so strong a coupling it rises steeply with any error in α, and the carrier may trap itself.", "Holes, at the zone-boundary point k = (0.5, 0.5, 0): the conductivity mass is 7.8, and α uses ⟨√m⟩² = 9.8, over 2 bands. Summed over the polar modes, α is 13.61, and with a mean phonon of 28 meV the length √(ħ/2mω) is 3.7 Å. The polaron is bound by 633 meV, and its mass is 58000. With the band's anisotropy, the coupling is taken to add to the polaron's mass as α = 25.24 would in a round band. The bands' mixing, which is left out, would make the polaron heavier. By direction and band, the masses run from about 2.3 to 260 or more, so one mass stands for them only roughly. The polaron's binding and mass are unsure, since so strongly coupled a carrier may well trap itself and hop, which a large polaron's model doesn't describe. None of these numbers for the holes counts as a value, since in r²SCAN another valley at the zone-boundary point k = (0, 0.5, 0.5), or a flat stretch of the band, lies within 0.05 eV of their edge, and the model leaves that out."]}, "run_times": {"this_property": ["r²SCAN DFPT Γ-point phonons, permittivity and Born charges with their ground state (12 atoms, 105 k-points, further k-points of its own for the field's response): 33 s on 16 vCPUs (AMD EPYC).", "r²SCAN single point with band energies (12 atoms, 48 k-points, bands at 98 k-points): 5 s on 16 vCPUs (AMD EPYC).", "r²SCAN single point with band energies, 6 runs (12 atoms, 48 k-points): from 8 s (bands at 5 k-points) to 12 s (bands at 56 k-points) on 4 vCPUs (AMD EPYC), summing to 56 s.", "Together these used 14 vCPU-minutes."]}}